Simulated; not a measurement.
{"formula": "GdHSe", "space_group": "P-6m2", "property": "orbital make-up of the electronic states", "method": {"name": "r²SCAN, with Löwdin's projections of the states", "program": "our DFT code", "known_error": "In our tests on 61 crystals, our DFT code and VASP agreed within 0.05 eV on a centre and 1 point on a share nine times in ten, but another choice of orbitals often changes a share by 10 to 60% of itself, and typically moves a centre by 0.1 eV, or by 0.3 for an early metal's d and 0.7 for a metal's p."}, "notes": ["Our DFT code projects the states on free atoms' orbitals, made orthogonal by Löwdin's method, and our own script averages over energy, so counts and shares are approximate.", "A shell's centre is the mean energy of the middle 80% of its filled states, over all its element's atoms, and its marks are the means around their 10% and 90% points. Its count includes its share of the bonds, so a formally empty shell has one too.", "r²SCAN puts Gd's filled 4f states about 3 eV too high, and its empty ones too low.", "Energies are from the valence-band top, and states are counted down to −12 eV, or −17 for Gd 5d and Se 4p. A shell may have gaps between its marks, so its centre is a mean and needn't be a level. Weight in a distant band can pull a mark far out, and the centre too.", "The shares of the highest filled and the lowest empty state are means over any states that are degenerate with them. Those within 0.3 eV can differ, since a flatter band nearby can outweigh that state.", "The rest of the states lies in shells that aren't named, such as most elements' outer s, or in no orbital, as between the atoms. Most metals' empty p shells aren't projected on, so their neighbours' counts and shares take in part of that weight.", "The d shell of Gd is wide enough to take in part of the neighbours' states, so its weight in the filled states can be too high.", "These states are calculated without spin–orbit coupling, which would split Gd 4f and Se 4p.", "The remaining notes are on the crystal's structure and ground state.", "The gap in r²SCAN is typically 20 to 30% too narrow, by our tests.", "r²SCAN can choose the wrong magnetic order, or give one to a crystal that really has none."], "caution": "The crystal's structure or ground state is in some doubt; see the notes after the results.", "values": {"filled_shells": {"Gd 5d": {"electrons_per_atom": 2.0, "centre_eV": null, "lower_mark_eV": null, "upper_mark_eV": -1.2}, "Gd 4f": {"electrons_per_atom": 7.1, "centre_eV": -4.38, "lower_mark_eV": -4.5, "upper_mark_eV": -4.3}, "H 1s": {"electrons_per_atom": 1.2, "centre_eV": -2.96, "lower_mark_eV": -4.6, "upper_mark_eV": -1.2}, "Se 4p": {"electrons_per_atom": 4.6, "centre_eV": -2.23, "lower_mark_eV": -4.2, "upper_mark_eV": -1.1}}, "shares_within_0.3_eV_of_the_valence_band_top_percent": {"Se 4p": 43, "H 1s": 34, "Gd 5d": 12, "Gd 4f": 10, "the rest": 1}, "shares_within_0.3_eV_of_the_conduction_band_bottom_percent": {"Gd 4f": 49, "Gd 5d": 35, "H 1s": 4, "Se 4p": 3, "the rest": 9}, "shares_of_the_highest_filled_state_percent": {"Se 4p": 43, "H 1s": 37, "Gd 4f": 12, "Gd 5d": 6, "the rest": 1}, "shares_of_the_lowest_empty_state_percent": {"Gd 5d": 49, "Gd 4f": 30, "H 1s": 7, "the rest": 14}}, "structure": {"cell": {"a": 3.882, "c": 3.954}, "sites": [["Gd", "1a", 0, 0, 0], ["H", "1c", "1/3", "2/3", 0], ["Se", "1f", "2/3", "1/3", 0.5]], "relaxed_in": "r²SCAN", "starting_structure": "a calculated one from the Materials Project"}, "ground_state": {"method": "r²SCAN", "program": "our DFT code", "energy_above_hull_meV_per_atom": 0, "magnetic_order": "antiferromagnetic"}, "notes_on_the_results": {"notes": ["Part of Gd 5d lies far down, among the s bands, which pull its lower mark down to −8.8 eV, and can pull its centre too, which comes out at −2.70 eV, so neither is given as a value.", "The remaining notes are on the crystal's structure and ground state.", "Learned potentials relaxed some other structures of this formula and put them higher, and DFT didn't calculate them, so one may still be lower."]}, "run_times": {"this_property": ["Our DFT code, r²SCAN single point with density of states (6 atoms, 196 k-points, 1,764-point k-mesh for the density of states, spin-polarised): 16 s on 16 vCPUs (AMD EPYC)."]}}